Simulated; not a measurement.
{"formula": "CoSiO3", "space_group": "Pbca", "property": "refractive index and optical absorption", "method": {"name": "r²SCAN+U by independent particles, moved to HSE06's gap, without excitons, local fields, phonons or spin–orbit coupling", "program": "dft", "known_error": "We have no test on magnets, and in our tests on 54 other crystals with direct gaps over 1.2 eV, it missed the refractive index measured below the gap by 3% on average."}, "notes": ["In a magnet one shift for all transitions is crude, and those within an ion's own shell, which colour many such crystals, are missing.", "The onsets share the error of HSE06's gap. In our tests on 44 magnetic insulators of 3d metals, HSE06 missed the measured gap, mostly an edge of absorption, by 0.7 eV on average, and was usually too wide.", "Coordinates of k are in the reciprocal axes of the conventional cell.", "The remaining notes are on the crystal's structure and ground state.", "The measured crystal that matches it was made under high pressure, and may be only metastable at normal pressure.", "In our tests on oxides, the gap in r²SCAN with a U missed measured ones by 0.5 eV on average, and was about as often too wide as too narrow.", "r²SCAN+U can choose the wrong magnetic order, or give one to a crystal that really has none."], "structure": {"cell": {"a": 5.207, "b": 18.344, "c": 8.915}, "sites": [["Co", "8c", 0.13, 0.1238, 0.1546], ["Co", "8c", 0.1393, 0.1233, 0.5122], ["Si", "8c", 0.0513, 0.728, 0.6596], ["Si", "8c", 0.2063, 0.0273, 0.8357], ["O", "8c", 0.0368, 0.684, 0.1619], ["O", "8c", 0.0555, 0.6909, 0.4971], ["O", "8c", 0.0955, 0.5525, 0.6981], ["O", "8c", 0.1758, 0.1965, 0.7304], ["O", "8c", 0.1902, 0.5679, 0.9827], ["O", "8c", 0.2071, 0.5613, 0.3401]], "relaxed_in": "r²SCAN+U (U = 2.3 eV on Co)", "starting_structure": "a measured one from the Crystallography Open Database"}, "values": {"refractive_index_at_long_wavelengths": 1.76, "electronic_permittivity": 3.11, "refractive_index_at_589_nm": 1.79, "refractive_index_at_589_nm_by_polarisation": {"along a": 1.79, "along b": 1.78, "along c": 1.78}, "birefringence_at_long_wavelengths": 0.01, "birefringence_at_589_nm": 0.011, "abbe_number": 50, "onset_of_direct_absorption_at_1_per_μm_eV": 4.29, "onset_above_band_gap_eV": 0.01, "onset_of_direct_absorption_at_10_per_μm_eV": 6.37, "direct_absorption_at_589_nm_per_μm": 0, "efficiency_of_an_ideal_solar_cell_0.5_μm_thick_by_direct_absorption_percent": 0.0}, "ground_state": {"method": "r²SCAN+U", "program": "dft", "energy_above_hull_meV_per_atom": 6, "magnetic_order": "antiferromagnetic"}, "notes_on_the_results": {"notes": ["Every transition is moved up by 0.95 eV, which makes the least direct gap 4.29 eV, as in HSE06. That is also its band gap, to within 0.02 eV.", "The transition across r²SCAN+U's least direct gap, at a point near k = (0.26, 0, 0.5), is weak: its Kane energy 2|p|²/m is 0.02 eV, as a mean over polarisations (0.03 along a, 0.01 along b and 0.00 along c). Several states lie at each end, and the Kane energy is summed over those at one end. No transition at that point up to 3.0 eV higher has a mean Kane energy of 1 eV.", "Some polarisation reaches 1 per μm at 4.29 eV, and at 4.47 eV all of them do, a spread of 0.18 eV. By axis, it is first reached at 4.29 eV along a, 4.30 eV along b and 4.39 eV along c.", "Up to 11 eV, the mean ε₂, smoothed by 0.1 eV, has a peak of 2.0 at 8.2 eV."]}, "run_times": {"this_property": ["HSE06 single point with band energies (80 atoms, 6 k-points, bands at 3 k-points, spin-polarised): 3.3 min on 32 vCPUs (AMD EPYC).", "r²SCAN+U single point with independent-particle optics (80 atoms, 48 k-points, 24-point k-mesh for the optics, 592 bands, k·p interpolation between the k-points, spin-polarised): 8.0 min on 16 vCPUs (AMD EPYC).", "r²SCAN+U single point with independent-particle optics (80 atoms, 48 k-points, 1 k-point for the optics, 194 empty bands, spin-polarised): 30 min on 16 vCPUs (AMD EPYC).", "Together these used 12 vCPU-hours."]}}